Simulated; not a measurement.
{"material": "amorphous SiO₂/largely crystalline HfO₂ with an oxide layer of 75% Mo and 25% Ge", "family": "dipole layers between amorphous silica and largely crystalline hafnia", "design": {"dopant": "Ge", "codopant": "Mo", "share": 75}, "added_cations_1e14_per_cm2": {"Ge": 1.81, "Mo": 5.44}, "method": "Learned potentials made this structure. NEP89 quenched the two films, and PET-MAD relaxed them, and then, with every mass set to 25 u, melted the middle of the stack at 5000 K, held it at 3200 K for 4.5 ps, cooled it to 1400 K in 9 ps and then to 100 K, and relaxed it. r²SCAN at 500 eV (PAW, Γ point, dipole correction) then relaxed it for up to 12 steps, towards 0.12 eV/Å. Atoms tagged 0 stayed where the potentials put them, and those tagged 2 moved as one body. The undoped stacks' and crystalline oxides' values were calculated beforehand in the DFT code, with the same PAW files. A threshold shift is the vacuum step of a blank, which is the same stack with a layer of HfO₂, less this stack's.", "check_against_measurements": "This method missed its check: for six elements, differences between mean shifts were 0.32 V off, where 0.25 was allowed and predicting no change gives 0.44. That supports a large change's direction, and not its size. The other quantities are unchecked. No measured shift was compared for Ge. No measured shift was compared for Mo.", "limits": "There is no silicon channel, gate metal or fixed charge, and the layer was put at the interface by hand. The potentials have no explicit long-range electrostatics. PET-MAD's energies favour large dipoles more than r²SCAN's do, so it probably exaggerates differences between layers. The slab's free faces can set its gap. The melt's height is fixed by an assumed volume for each oxide, which the added thickness mostly repeats.", "note": "This is one small glass. Its step scatters from glass to glass by 0.6 to 1.2 V, depending on the layer, so only the mean of many is a prediction. A state's shares are as the DFT code divides it among the atoms, and another division would give other shares.", "zero_of_the_shifts": "The blank only adds HfO₂ to HfO₂, which should shift nothing, yet its vacuum step lies 0.26 ± 0.05 V from that of the stack with no layer, for an unknown cause. So the zero of these shifts is unsure by about that much, and those from the blank were mostly more negative than the measured ones. This layer's mean shift is negative from the blank and positive from the stack with no layer, so the calculation doesn't show which way it moves a threshold.", "threshold_shift_of_all_cells_V": {"mean": -0.179, "standard_error": 0.084, "cells": 123, "mean_from_the_stack_with_no_layer": 0.086}, "r2SCAN": {"vacuum_step_hafnia_less_silica_eV": -2.551, "slab_gap_eV": 1.584, "highest_filled_state_shares": {"O": 0.96, "Si": 0.03, "Hf": 0.01, "Ge": 0.0, "Mo": 0.0}, "lowest_empty_state_shares": {"O": 0.37, "Si": 0.0, "Hf": 0.03, "Ge": 0.02, "Mo": 0.58}, "threshold_shift_V": 0.548, "largest_force_left_eV_per_angstrom": 0.149, "dopants": {"Ge": {"effective_coordination_number": 4.39, "oxygen_bond_angstrom": 1.793, "share_of_its_oxygens_on_Si": 0.0, "share_of_its_oxygens_on_Hf": 0.89}, "Mo": {"effective_coordination_number": 4.35, "oxygen_bond_angstrom": 1.824, "share_of_its_oxygens_on_Si": 0.15, "share_of_its_oxygens_on_Hf": 0.63}}, "Si_O_Si_bridges": 43, "oxygens_on_one_Si": 10, "O_O_bonds": 0}, "structure_from_the_learned_potentials": {"cell_angstrom": [10.5, 10.5, 31.0], "elements": "O O Si O Si Si Si O O O O Si O O O O O O O Si O Si O Si O Si Si O O Si O Si O O O O O Si O O Si O Si Si O O Si O O O O Si Si O O O Si O Si O O O O O O O O Si O Si Si O Hf O O Hf O Hf O O Hf O Hf O O O O O Hf Hf O O Hf O O O O Hf O O Hf O O O O O O O Hf Hf O O O O Hf O Hf O Hf Hf O O Hf Hf Hf O O Hf O O Hf O Hf O O O O Hf O Hf O O O O O O O Ge O O Ge O O O Mo Mo O O O Mo O Mo O O O Mo O Mo O O O O O O", "tags": "011100011011011010010101011011011011110001000101111110110001100010011101221111111222212112211211212112111122122121222221122211212222211122112121111111111111111111111111111111", "positions_angstrom": [[1.367, 3.552, 9.185], [10.239, 3.472, 11.106], [6.842, 4.942, 9.733], [4.385, 5.012, 12.555], [2.68, 0.043, 7.39], [1.785, 3.06, 7.689], [7.221, 2.867, 6.074], [4.145, 9.86, 12.714], [8.876, 8.768, 11.012], [1.906, 1.447, 7.622], [6.364, 9.881, 11.609], [3.842, 8.333, 12.4], [5.672, 4.278, 8.777], [8.926, 10.493, 15.746], [5.135, 7.462, 12.789], [3.459, 10.0, 8.736], [3.126, 3.303, 14.023], [0.466, 3.497, 6.764], [2.461, 7.602, 8.716], [3.514, 1.741, 13.935], [6.526, 1.433, 5.673], [1.197, 6.932, 12.817], [8.234, 2.994, 7.426], [7.73, 9.914, 10.703], [9.153, 5.465, 6.696], [5.676, 5.979, 12.435], [8.555, 1.332, 12.701], [6.089, 9.77, 6.907], [8.435, 0.816, 11.147], [5.646, 0.035, 12.978], [8.081, 5.749, 9.015], [0.023, 8.717, 10.946], [1.219, 1.421, 11.009], [5.876, 3.805, 6.287], [2.181, 0.971, 13.443], [0.676, 7.26, 11.278], [6.154, 5.896, 10.863], [1.204, 3.014, 10.69], [10.291, 7.312, 8.009], [7.688, 7.738, 7.485], [4.943, 3.433, 7.598], [7.424, 3.072, 17.954], [8.811, 6.591, 7.817], [9.366, 3.856, 6.544], [3.839, 0.305, 6.242], [3.65, 8.219, 10.816], [5.399, 0.698, 6.639], [2.498, 3.569, 11.475], [9.102, 5.361, 12.273], [6.83, 5.707, 13.503], [2.515, 7.832, 13.165], [0.524, 3.17, 18.707], [8.801, 3.929, 11.644], [5.242, 8.067, 8.697], [7.652, 3.79, 10.514], [1.741, 1.873, 21.823], [3.756, 8.474, 9.268], [8.5, 3.417, 5.155], [6.584, 8.789, 8.074], [4.962, 1.547, 13.198], [1.734, 5.41, 13.044], [1.533, 9.385, 7.094], [3.312, 3.668, 7.387], [7.314, 9.8, 9.123], [7.408, 0.506, 13.562], [0.505, 9.265, 9.487], [5.182, 1.82, 7.829], [0.949, 0.688, 12.434], [8.266, 2.901, 12.787], [2.945, 4.374, 12.798], [1.046, 8.33, 8.273], [0.711, 9.649, 12.075], [8.361, 9.655, 24.311], [4.863, 0.591, 25.838], [1.122, 4.697, 18.487], [1.55, 0.431, 20.185], [1.298, 9.361, 22.046], [0.091, 6.241, 17.345], [8.368, 9.318, 22.223], [4.881, 9.43, 22.161], [10.071, 2.574, 21.83], [10.109, 5.523, 24.03], [1.357, 4.404, 24.315], [3.111, 0.267, 24.027], [3.11, 5.514, 24.02], [6.744, 8.847, 16.593], [10.111, 0.272, 24.019], [10.4, 6.217, 20.269], [8.72, 6.23, 13.969], [6.611, 6.99, 25.412], [1.359, 0.589, 25.839], [8.866, 5.342, 18.275], [5.041, 10.453, 20.299], [1.357, 3.031, 25.789], [6.856, 4.022, 20.301], [8.58, 4.118, 22.173], [4.856, 3.033, 25.793], [6.482, 2.737, 21.634], [3.109, 2.989, 23.833], [4.544, 7.592, 18.467], [8.272, 0.095, 20.596], [8.358, 5.843, 25.845], [4.898, 6.973, 21.548], [9.673, 7.988, 17.364], [1.02, 4.388, 22.184], [10.178, 0.833, 20.715], [10.11, 8.246, 23.832], [6.61, 8.244, 23.828], [6.729, 7.894, 21.728], [10.111, 6.993, 25.417], [4.86, 5.841, 25.834], [2.956, 6.529, 20.276], [10.111, 2.996, 23.831], [3.16, 9.617, 20.248], [3.111, 6.988, 25.408], [3.11, 8.24, 23.824], [10.112, 1.739, 25.413], [6.612, 0.272, 24.021], [6.611, 1.737, 25.417], [8.416, 5.198, 20.379], [8.244, 1.611, 22.01], [8.362, 0.59, 25.839], [1.36, 9.654, 24.31], [3.111, 1.738, 25.417], [10.157, 7.868, 21.741], [1.46, 6.841, 22.06], [8.36, 8.285, 25.785], [3.088, 8.17, 21.717], [4.86, 8.282, 25.782], [8.362, 3.031, 25.787], [4.86, 4.4, 24.314], [6.611, 5.519, 24.023], [8.361, 4.406, 24.317], [9.565, 8.819, 20.068], [6.466, 0.849, 16.405], [8.418, 6.75, 21.835], [1.363, 8.283, 25.783], [4.862, 9.654, 24.311], [1.652, 2.091, 19.098], [8.463, 1.611, 16.966], [1.362, 5.842, 25.841], [6.643, 9.223, 20.232], [6.605, 2.992, 23.836], [6.8, 6.572, 19.929], [10.082, 1.13, 13.204], [4.609, 0.19, 18.166], [6.618, 1.244, 20.174], [3.276, 2.849, 21.901], [10.028, 3.527, 20.028], [3.799, 1.171, 15.523], [9.914, 9.328, 18.394], [6.509, 5.315, 16.443], [8.046, 8.192, 14.215], [0.978, 10.007, 18.49], [4.852, 0.006, 16.427], [2.891, 7.319, 16.706], [4.696, 4.86, 18.892], [10.421, 7.228, 13.727], [9.337, 5.528, 15.812], [7.496, 9.528, 15.193], [1.83, 7.222, 18.164], [1.557, 5.381, 20.695], [10.127, 2.602, 17.5], [8.676, 0.128, 18.463], [2.763, 3.993, 20.542], [4.965, 6.348, 19.602], [4.755, 3.917, 22.253], [7.882, 4.439, 16.835], [3.878, 5.996, 16.439], [4.468, 1.635, 21.341], [8.236, 3.146, 15.587], [3.769, 8.964, 16.24], [1.444, 6.791, 15.784], [5.676, 9.805, 14.542]]}, "structure_after_r2SCAN": {"cell_angstrom": [10.5, 10.5, 31.0], "elements": "O O Si O Si Si Si O O O O Si O O O O O O O Si O Si O Si O Si Si O O Si O Si O O O O O Si O O Si O Si Si O O Si O O O O Si Si O O O Si O Si O O O O O O O O Si O Si Si O Hf O O Hf O Hf O O Hf O Hf O O O O O Hf Hf O O Hf O O O O Hf O O Hf O O O O O O O Hf Hf O O O O Hf O Hf O Hf Hf O O Hf Hf Hf O O Hf O O Hf O Hf O O O O Hf O Hf O O O O O O O Ge O O Ge O O O Mo Mo O O O Mo O Mo O O O Mo O Mo O O O O O O", "tags": "011100011011011010010101011011011011110001000101111110110001100010011101221111111222212112211211212112111122122121222221122211212222211122112121111111111111111111111111111111", "positions_angstrom": [[1.367, 3.552, 9.185], [10.22, 3.459, 11.108], [6.828, 4.971, 9.742], [4.349, 5.136, 12.563], [2.68, 0.043, 7.39], [1.785, 3.06, 7.689], [7.221, 2.867, 6.074], [4.004, 9.878, 12.562], [8.873, 8.807, 11.042], [1.906, 1.447, 7.622], [6.384, 10.016, 11.625], [3.782, 8.312, 12.369], [5.672, 4.278, 8.777], [8.858, 10.664, 15.982], [5.136, 7.56, 12.788], [3.459, 10.0, 8.736], [3.155, 3.393, 14.025], [0.466, 3.497, 6.764], [2.461, 7.602, 8.716], [3.548, 1.837, 13.941], [6.526, 1.433, 5.673], [1.144, 6.965, 12.848], [8.234, 2.994, 7.426], [7.749, 9.968, 10.697], [9.153, 5.465, 6.696], [5.665, 6.068, 12.414], [8.697, 1.36, 12.694], [6.089, 9.77, 6.907], [8.509, 0.84, 11.148], [5.439, 0.052, 12.854], [8.081, 5.749, 9.015], [0.025, 8.755, 10.956], [1.322, 1.464, 10.986], [5.876, 3.805, 6.287], [2.248, 1.021, 13.454], [0.641, 7.286, 11.306], [6.125, 5.958, 10.841], [1.206, 3.056, 10.694], [10.291, 7.312, 8.009], [7.688, 7.738, 7.485], [4.943, 3.433, 7.598], [7.257, 3.373, 17.992], [8.811, 6.591, 7.817], [9.366, 3.856, 6.544], [3.839, 0.305, 6.242], [3.628, 8.118, 10.797], [5.399, 0.698, 6.639], [2.456, 3.685, 11.493], [9.176, 5.329, 12.43], [6.835, 5.823, 13.476], [2.481, 7.846, 13.182], [0.331, 3.569, 18.848], [8.813, 3.955, 11.708], [5.242, 8.067, 8.697], [7.635, 3.872, 10.601], [1.547, 2.307, 21.956], [3.756, 8.474, 9.268], [8.5, 3.417, 5.155], [6.584, 8.789, 8.074], [4.926, 1.602, 13.072], [1.69, 5.458, 13.135], [1.533, 9.385, 7.094], [3.312, 3.668, 7.387], [7.314, 9.8, 9.123], [7.724, 0.476, 13.654], [0.505, 9.265, 9.487], [5.182, 1.82, 7.829], [1.055, 0.733, 12.408], [8.275, 2.893, 12.819], [2.922, 4.466, 12.817], [1.046, 8.33, 8.273], [0.74, 9.7, 12.061], [8.178, 10.063, 24.429], [4.68, 0.999, 25.956], [0.957, 5.108, 18.718], [1.363, 0.827, 20.298], [1.123, 9.773, 22.157], [-0.039, 6.644, 17.481], [8.183, 9.725, 22.343], [4.705, 9.841, 22.271], [9.886, 2.969, 21.953], [9.925, 5.931, 24.147], [1.173, 4.812, 24.433], [2.928, 0.675, 24.144], [2.926, 5.922, 24.138], [6.394, 9.316, 16.568], [9.928, 0.68, 24.136], [10.216, 6.646, 20.394], [8.7, 6.303, 14.053], [6.428, 7.398, 25.529], [1.176, 0.997, 25.957], [8.701, 5.722, 18.405], [4.879, 10.855, 20.365], [1.173, 3.439, 25.907], [6.715, 4.397, 20.364], [8.369, 4.52, 22.295], [4.672, 3.441, 25.911], [6.321, 3.156, 21.734], [2.925, 3.397, 23.951], [4.372, 7.943, 18.589], [8.095, 0.509, 20.71], [8.175, 6.251, 25.963], [4.712, 7.384, 21.68], [9.476, 8.343, 17.523], [0.79, 4.829, 22.289], [10.002, 1.231, 20.856], [9.926, 8.654, 23.95], [6.426, 8.652, 23.946], [6.551, 8.306, 21.847], [9.927, 7.401, 25.535], [4.677, 6.249, 25.952], [2.765, 6.945, 20.39], [9.928, 3.404, 23.949], [2.991, 10.035, 20.352], [2.928, 7.396, 25.526], [2.927, 8.648, 23.942], [9.928, 2.147, 25.531], [6.428, 0.68, 24.139], [6.428, 2.145, 25.534], [8.24, 5.609, 20.505], [8.067, 2.018, 22.136], [8.178, 0.998, 25.957], [1.177, 10.062, 24.428], [2.927, 2.146, 25.535], [9.969, 8.273, 21.856], [1.292, 7.248, 22.181], [8.176, 8.693, 25.902], [2.916, 8.597, 21.825], [4.676, 8.69, 25.9], [8.179, 3.439, 25.905], [4.676, 4.808, 24.432], [6.428, 5.927, 24.141], [8.177, 4.814, 24.434], [9.362, 9.226, 20.189], [6.424, 1.252, 16.328], [8.239, 7.158, 21.98], [1.179, 8.691, 25.901], [4.678, 10.062, 24.428], [1.46, 2.493, 19.235], [8.336, 1.969, 16.962], [1.179, 6.25, 25.958], [6.468, 9.622, 20.344], [6.422, 3.4, 23.954], [6.616, 6.963, 20.077], [10.229, 1.259, 13.176], [4.626, 0.476, 18.213], [6.436, 1.649, 20.316], [3.108, 3.242, 22.016], [9.816, 3.91, 20.155], [3.869, 1.296, 15.492], [9.702, 9.726, 18.504], [6.464, 5.684, 16.509], [8.047, 8.274, 14.551], [0.772, 10.397, 18.632], [4.937, 0.183, 16.498], [2.768, 7.646, 16.804], [4.516, 5.225, 19.064], [10.371, 7.316, 13.748], [9.292, 5.811, 15.96], [7.497, 9.793, 15.168], [1.671, 7.621, 18.259], [1.381, 5.785, 20.814], [9.947, 3.05, 17.616], [8.495, 0.551, 18.577], [2.586, 4.414, 20.696], [4.782, 6.725, 19.748], [4.591, 4.319, 22.368], [7.796, 4.776, 16.969], [3.726, 6.29, 16.601], [4.273, 2.04, 21.425], [8.18, 3.518, 15.651], [3.693, 9.219, 16.29], [1.302, 7.121, 15.9], [5.688, 9.99, 14.398]]}, "run_times": ["melt and quench of 2 cells with the learned potential PET-MAD, 64 runs (174 atoms): 3,781 to 7,024 s each on 4 vCPUs (AMD EPYC, Intel Xeon).", "r²SCAN relaxation, 128 runs (174 atoms): 132 to 1,080 s each on 16 vCPUs (AMD EPYC, Intel Xeon).", "HSE06 single point, 3 runs (174 atoms): 662 to 1,084 s each on 16 vCPUs (AMD EPYC, Intel Xeon)."]}